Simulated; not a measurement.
{"formula": "Hf2WZn", "space_group": "P4/mmm", "property": "plasma frequency and Fermi velocity", "method": {"name": "r²SCAN", "program": "The DFT code and BoltzTraP2 26.3.1", "known_error": "In our tests on 28 metals, its plasma frequencies missed the measured ones by 13% in the median and were mostly too high, most of all in the magnets Fe and FeSn, at 1.7 and 2.6 times the measured."}, "notes": ["BoltzTraP2 interpolated the bands from 256 irreducible k-points. The sums over the Fermi surface are at 300 K, without spin–orbit coupling. The plasma frequency is Drude's, unscreened. All electrons are taken to have one mean free path λ, which isn't calculated. Correlations that make electrons heavier are left out."], "structure": {"cell": {"a": 3.363, "c": 6.471}, "sites": [["Hf", "2g", 0, 0, 0.2416], ["W", "1c", 0.5, 0.5, 0], ["Zn", "1d", 0.5, 0.5, 0.5]], "relaxed_in": "r²SCAN", "starting_structure": "a calculated one from the Alexandria database"}, "values": {"plasma_frequency_eV": 4.68, "rms_fermi_velocity_1e5_m_per_s": 4.6, "resistivity_times_mean_free_path_1e-16_ohm_m2": 10.8, "lowest_plasma_frequency_eV": 3.68, "highest_plasma_frequency_eV": 5.11, "resistivity_times_mean_free_path_along_best_axis_1e-16_ohm_m2": 9.06, "resistivity_times_mean_free_path_along_worst_axis_1e-16_ohm_m2": 17.5}, "ground_state": {"method": "r²SCAN", "program": "dft", "energy_above_hull_meV_per_atom": 98, "magnetic_order": "none"}, "notes_on_the_results": {"notes": ["The plasma frequency is 5.11 eV in the ab plane and 3.68 along c, with a root mean square of 4.68. On their own k-mesh, these sums have 0.72 states per eV and atom at the Fermi level.", "The resistivity times λ is 9.06 × 10⁻¹⁶ Ω m² in the ab plane and 17.5 along c, with a harmonic mean of 10.8."]}, "run_times": {"this_property": ["r²SCAN single point with band energies, 3 runs (4 atoms, 576 k-points): from 6 s (bands at 105 k-points) to 10 s (bands at 320 k-points) on 4 vCPUs (AMD EPYC), summing to 24 s.", "BoltzTraP2, band interpolation and Boltzmann transport, 2 runs (4 atoms, 5 bands): 7 s (105 irreducible k-points) and 7 s (256 irreducible k-points) on 4 vCPUs (AMD EPYC).", "Together these used 2.5 vCPU-minutes."]}}